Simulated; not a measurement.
{"formula": "Cr3B7O13Cl", "space_group": "F-43c", "property": "lattice thermal conductivity", "of": {"temperature_K": 600}, "method": {"name": "the phonons' Boltzmann equation with three-phonon, four-phonon and isotope scattering but none by spins, and wave-like tunnelling between branches, on forces from r²SCAN+U", "program": "The DFT code, phono3py 4.13 and FourPhonon 1.3, with our own scripts for the force constants", "known_error": "In our tests near 300 K, some in PBEsol, crystals that were too anharmonic for this method or had imaginary modes came out at 0.3 to 4 times the measured value."}, "notes": ["Wavevectors q are in the reciprocal axes of the conventional cell.", "The remaining notes are on the crystal's structure and ground state.", "In our tests on oxides, the gap in r²SCAN with a U missed measured ones by 0.5 eV on average, and was about as often too wide as too narrow.", "r²SCAN+U can choose the wrong magnetic order, or give one to a crystal that really has none."], "caution": "Some of these results are doubtful; see the notes after them.", "values": {"conductivity_W_per_m_K": null}, "structure": {"cell": {"a": 12.114}, "sites": [["Cr", "24c", 0, 0.25, 0.25], ["B", "24d", 0.25, 0, 0], ["B", "32e", 0.08, 0.08, 0.08], ["O", "8a", 0, 0, 0], ["O", "96h", 0.0189, 0.0966, 0.1797], ["Cl", "8b", 0.25, 0.25, 0.25]], "relaxed_in": "r²SCAN+U (U = 1 eV on Cr)", "starting_structure": "a measured one from the Crystallography Open Database"}, "ground_state": {"method": "r²SCAN+U", "program": "dft", "energy_above_hull_meV_per_atom": 0, "magnetic_order": "antiferromagnetic"}, "notes_on_the_results": {"notes": ["The conductivity isn't settled, since at 600 K the calculated widths of its phonons are on average 10.5% of their frequencies, and we trust this perturbation theory only up to 8%. The fitted force constants give no imaginary phonon.", "The solution itself came to 2.26 W/(m K), as a mean over directions. That and the figures below may be far off, and count as no values. In our tests, crystals that were too anharmonic mostly came out at 0.4 to 0.9 times their measured conductivities, but CuI at 4 times. The force constants were fitted to the forces in 30 randomly displaced supercells, with Born charges found by perturbation theory with PBEsol+U, on the crystal as relaxed in that, with a U of 2.8 eV on Cr.", "The forces are those of the antiferromagnetic state that was calculated, at 0 K. Its spins or orbitals then have less symmetry than the crystal, so the fit averages the force constants over their domains, and misses the harmonic forces by 0.9%. Heat that the spins carry is left out, and so is their scattering of phonons. That scattering would lower the lattice's part, above all where the spins are disordered. In our test at 300 K, MnF₂, MnO and MnTe, and NiO and Fe₂O₃ with a U, came out at 0.7 to 1.4 times their measured conductivities, but Cr₂O₃ at 3.4 times.", "The heat capacity is 3.63 MJ/(m³ K). In displacements as large as classical thermal motion's, the cubic forces are 14% of the harmonic ones. The strongest bonds set that figure, which says little of a loosely held atom. Over all the modes, most of which carry little heat, the phonons' widths are on average 10.5% of their frequencies. Four-phonon collisions make 15% of the scattering of those that carry the heat.", "Half of the heat is carried by phonons below 182 cm⁻¹, and nine tenths below 893, in a spectrum that reaches 1272. Half is carried by free paths of over 1.1 nm, in modes that hold 2.1% of the heat capacity. Half is carried by phonons that are faster than 2.9 km/s, and half by those that live longer than 0.41 ps. These medians follow whichever modes still carry the heat, so more scattering can raise them.", "By frequency, in steps of 200 cm⁻¹ from zero, the shares of the heat are 52, 16, 6, 11, 9 and 4%, with 1% above 1200. By branch, counted from the lowest at each wavevector, the first 6 carry 0, 1, 1, 1, 9 and 18%, and the other 138 together 69%.", "These are the 8 modes with the largest shares of the heat on this mesh of 125 wavevectors, each with its number of equivalent wavevectors, its frequency, speed and lifetime, and their joint share: branch 6 at q = (3/5, 1/5, 1/5), ×24, 93 cm⁻¹, 3.9 km/s, 2.3 ps, 9.1%; branch 5 at q = (2/5, 2/5, 0), ×12, 79 cm⁻¹, 4.3 km/s, 2.5 ps, 6.6%; branch 6 at q = (2/5, 2/5, 0), ×12, 87 cm⁻¹, 3.6 km/s, 3.0 ps, 5.7%; branch 20 at q = (4/5, 2/5, 0), ×24, 201 cm⁻¹, 4.2 km/s, 1.1 ps, 4.5%; branch 8 at q = (2/5, 0, 0), ×6, 99 cm⁻¹, 5.3 km/s, 1.2 ps, 3.0%; branch 8 at q = (1/5, 1/5, 1/5), ×8, 87 cm⁻¹, 6.5 km/s, 0.56 ps, 2.9%; branch 5 at q = (3/5, 1/5, 1/5), ×24, 92 cm⁻¹, 2.8 km/s, 1.0 ps, 2.0%; branch 6 at q = (2/5, 2/5, 2/5), ×8, 97 cm⁻¹, 3.0 km/s, 2.2 ps, 1.7%. The modes nearest Γ also stand for the longer waves that the mesh misses, so their shares, and those of the lowest frequencies, depend on the mesh.", "It would be 8% higher without four-phonon scattering, 1% higher with one isotope of each element, and the same by relaxation times. Tunnelling between modes gives 61% of it, or 1.4 W/(m K), which is left out of the shares of the heat above. Our own correction for the longest sound waves, which phono3py's mesh samples poorly, gives 3% of the conductivity. In grains of 100 nm, whose walls scatter every phonon, it is 2.23 W/(m K), or 99% as much. That includes 1.4 W/(m K) of tunnelling, which was calculated again with the walls' scattering added to the modes' widths. Of the heat in those grains, tunnelling aside, half is carried below 187 cm⁻¹ and nine tenths below 901, and the lowest three branches carry 3%. Tunnelling isn't calculated again for the mean values without four-phonon scattering and with one isotope of each element, but is held at 1.4 W/(m K).", "By the fitted force constants, the lowest optical mode at Γ is 51 cm⁻¹, with 58% of its kinetic energy on Cr and 40% on Cl; and the lowest mode of the waves that double the cell, at X, is 49 cm⁻¹, moving the atoms mostly across the wavevector, with 62% of its kinetic energy on Cr and 33% on Cl. A mode can be low because its atoms are heavy, so these shares needn't show which atom is held most loosely.", "At 600 K its phonons are strongly damped. Heat then also shifts their frequencies, which is left out, and can change the value by a third or more.", "A separate calculation of its harmonic spectrum, by frozen waves, found no imaginary mode at its own wavevectors.", "The remaining notes are on the crystal's structure and ground state.", "The lowest calculated mixture of competing phases rests on the fitted energy of Cr, with which that metal's compounds are usually off by 0.1 eV for each of its atoms, and seldom by over 0.3. Alloys and other metal-rich compounds of Cr are left out in r²SCAN+U, and one of them might lower the mixture."]}, "run_times": {"this_property": ["Drawing of randomly displaced supercells: 5 s on 4 vCPUs (AMD EPYC).", "r²SCAN+U single point, 34 runs (spin-polarised): from 19 s (144 atoms, 2 k-points) to 2.6 min (240 atoms, 4 k-points) on 16 vCPUs (AMD EPYC), summing to 36 min.", "PBEsol+U single point, 2 runs (48 atoms, 3×3×3 k-mesh, spin-polarised): 13 to 16 s each on 16 vCPUs (AMD EPYC).", "PBEsol+U search for the lowest filling of the orbitals (48 atoms, 9 k-points, spin-polarised, light settings): 26 s on 4 vCPUs (AMD EPYC).", "PBEsol+U relaxation, 2 runs (48 atoms, spin-polarised): 38 s (3×3×3 k-mesh, 7 steps) and 38 s (108 k-points, 2 steps) on 16 vCPUs (AMD EPYC).", "PBEsol+U single point with band energies, 2 runs (48 atoms, 108 k-points, spin-polarised): 68 s (bands at 44 k-points) and 74 s (bands at 51 k-points) on 16 vCPUs (AMD EPYC).", "PBEsol+U DFPT permittivity and Born charges with their ground state (48 atoms, 50 k-points, further k-points of its own for the field's response, spin-polarised): 3.3 min on 16 vCPUs (AMD EPYC).", "phono3py and FourPhonon, phonon Boltzmann transport with three-phonon scattering and randomly sampled four-phonon processes, after a fit of force constants to given forces (48 atoms, 125 three-phonon q-points): 4.8 min on 16 vCPUs (AMD EPYC).", "Together these used 13 vCPU-hours."]}}